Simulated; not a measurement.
{"formula": "LiTi2O4", "space_group": "Fd-3m", "property": "relaxed structure and ground state", "method": {"name": "B3LYP", "program": "dft", "in_general": "The crystal is relaxed with density functional theory in a plane-wave PAW code, using B3LYP, a hybrid functional that was fitted to molecules, with a fifth of exact exchange, with spin. DFT starts from a learned potential's guess (PET-MAD or PET-OMat) where that lies near the starting structure, and from the starting structure too where the guess goes far. A few collinear magnetic orders are tried wherever a moment survives, and the relaxation keeps the starting symmetry unless such an order lowers it. All this is at 0 K, for perfectly ordered crystals, without zero-point energy, spin–orbit coupling, a Hubbard U or long-range dispersion forces. Here r²SCAN relaxes each crystal first and searches its magnetic orders. B3LYP then relaxes it again on a coarser k-mesh, and its energy is corrected to the usual mesh by the change that r²SCAN shows between the two. In HSE06, where we tested it, that leaves an error of about 2 meV per atom in an insulator, and up to 20 in a metal. Where both functionals give a crystal no moments and a gap of over 0.15 eV, and r²SCAN shows that the coarser mesh displaces its structure, that is corrected in the same way."}, "caution": "Some of these results are doubtful; see the notes after them.", "structure": {"origin_choice": 2, "cell": {"a": 8.485}, "sites": [["Li", "8a", 0.125, 0.125, 0.125], ["Ti", "16d", 0.5, 0.5, 0.5], ["O", "32e", 0.2635, 0.2635, 0.2635]], "relaxed_in": "B3LYP", "starting_structure": "a measured one from the Crystallography Open Database", "before_relaxation": {"space_group": "Fd-3m", "origin_choice": 2, "cell": {"a": 8.391}, "sites": [["Li", "8a", 0.125, 0.125, 0.125], ["Ti", "16d", 0.5, 0.5, 0.5], ["O", "32e", 0.265, 0.265, 0.265]]}}, "values": {"volume_Å3_per_atom": 10.91, "density_g_per_cm3": 3.62, "band_gap_eV": 0.81, "least_direct_gap_eV": 0.86, "magnetic_order": "ferromagnetic", "net_spin_moment_μB_per_formula_unit": 1.0, "largest_atomic_spin_moment_μB": 0.59}, "measured": ["Measured at an unlisted temperature: a = 8.391 Å (Deschanvres et al., Materials Research Bulletin, 1971; COD 1001100). The relaxed volume is 3.4% larger. In the measured cell, the relaxed fractional coordinates put every atom within 0.03 Å of its measured place."], "notes_on_the_results": {"notes": ["Relaxed LiTi₂O₄: space group Fd-3m, 14 atoms in the primitive cell, 10.91 Å³ per atom, 3.62 g/cm³", "Neighbours: Li has 4 O at 2.04 Å [LiO₄ tetrahedron]. Ti has 6 O at 2.01 Å [TiO₆ octahedron, angles 83 to 97°]. O has 3 Ti at 2.01 Å and 1 Li at 2.04 Å. The shortest Ti–Ti distance is 3.00 Å, Li–Ti 3.52 Å and Li–Li 3.67 Å.", "Formation energy: −3.143 eV per atom, from bcc Li (space group Im-3m), hcp Ti (space group P6_3/mmc) and O₂ molecules.", "Magnetism: ferromagnetic, with a net moment of 1.00 μB per formula unit (μ₀M = 0.153 T). The moments within atomic spheres, whose radii are about 0.4 of each atom's shortest bond and so grow with it, are Ti 0.59 and 0.11 μB. This order is the lowest that a search in r²SCAN found from six collinear starts. B3LYP didn't give both parallel and opposed spins in states that can be compared, so no energy between orders is given. In r²SCAN itself, the best order with opposed spins lies 4.0 meV per Ti above parallel spins.", "The d or f electrons can settle in several states. Started from orbitals that a U had ordered, they end 5 meV per atom lower than from the usual start, before B3LYP moves any atom, and that state is given. The U itself isn't in the result.", "This state strains the crystal by up to 0.8% and shifts atoms by up to 0.07 Å, which is averaged out in the structure above. Before that averaging, 1/4 of Ti has 6 O (4 at 2.03 and 2 at 2.07 Å), half has 6 O (2 at 1.97, 2 at 1.99 and 2 at 2.00 Å) and 1/4 has 6 O at 2.04 Å.", "B3LYP began from r²SCAN's result, and ran on a coarser k-mesh. r²SCAN makes this crystal a metal, unlike B3LYP, so it can't correct the energy for that mesh, which may leave it off by a few meV per atom.", "r²SCAN had relaxed the crystal to 10.54 Å³ per atom.", "The first relaxation, in r²SCAN, ended with no gap, so B3LYP was also started from the starting structure. That start ended within 4 meV per atom of the first, which is too near to rank them on these k-meshes. The first one's result is given.", "Band gap (B3LYP): 0.81 eV, from the top of the valence bands at L in the majority spin to the bottom of the conduction bands at Γ in the other. The least direct gap within one spin is 0.86 eV, at L. On this structure r²SCAN has no gap."]}, "run_times": {"this_calculation": ["r²SCAN single point, 27 runs: from 3 s (14 atoms, 5×5×5 k-mesh, light settings) to 32 s (28 atoms, 64 k-points, spin-polarised, light settings) on 4 vCPUs, summing to 5.1 min.", "r²SCAN single point, 8 runs (spin-polarised): from 10 s (28 atoms, 54 k-points) to 45 s (28 atoms, 280 k-points) on 16 vCPUs (AMD EPYC), summing to 2.7 min.", "r²SCAN relaxation (14 atoms, 7×7×7 k-mesh, spin-polarised, 5 steps): 8 s on 16 vCPUs (AMD EPYC).", "r²SCAN+U single point, 3 runs (14 atoms, 4×4×4 k-mesh, spin-polarised): 7 to 10 s each on 4 vCPUs, summing to 27 s.", "r²SCAN+U search for the lowest filling of the orbitals, 4 runs (spin-polarised, light settings): from 5 s to 2.8 min (both of those: 14 atoms, 16 k-points) on 4 vCPUs, summing to 4.7 min.", "r²SCAN+U single point, 23 runs: from 4 s (14 atoms, 5×5×5 k-mesh, light settings) to 25 s (28 atoms, 36 k-points, spin-polarised, light settings) on 4 vCPUs, summing to 5.2 min.", "r²SCAN+U single point, 10 runs (spin-polarised): from 8 s (14 atoms, 432 k-points) to 41 s (28 atoms, 216 k-points) on 16 vCPUs (AMD EPYC), summing to 2.9 min.", "B3LYP single point, 17 runs: from 19 s (14 atoms, 108 k-points) to 44 min (28 atoms, 54 k-points, spin-polarised) on 16 vCPUs (AMD EPYC), summing to 2.7 h.", "PBEsol+U single point, 9 runs (spin-polarised): from 2 s (14 atoms, 16 k-points) to 2.0 min (28 atoms, 8 k-points) on 4 vCPUs, summing to 4.0 min.", "PBEsol+U search for the lowest filling of the orbitals, 5 runs (spin-polarised, light settings): from 31 s (14 atoms, 16 k-points) to 12 min (28 atoms, 8 k-points) on 4 vCPUs, summing to 22 min.", "PBEsol+U single point, 7 runs (spin-polarised): from 4 s to 9 s (both of those: 14 atoms, 16 k-points) on 4 vCPUs, summing to 45 s.", "B3LYP relaxation, 4 runs: from 86 s (14 atoms, 108 k-points, 5 steps) to 2.0 h (28 atoms, 54 k-points, spin-polarised, 7 steps) on 16 vCPUs (AMD EPYC), summing to 3.0 h.", "r²SCAN single point with band energies, 3 runs (14 atoms, 576 k-points, spin-polarised): from 14 s (bands at 30 k-points) to 22 s (bands at 400 k-points) on 16 vCPUs (AMD EPYC), summing to 52 s.", "B3LYP single point (14 atoms, 5×5×5 k-mesh, spin-polarised): 51 s on 16 vCPUs (AMD EPYC).", "B3LYP single point with band energies, 5 runs (14 atoms, 5×5×5 k-mesh, spin-polarised): from 67 s (bands at 10 k-points) to 82 s (bands at 14 k-points) on 16 vCPUs (AMD EPYC), summing to 6.2 min.", "B3LYP single point with band energies (14 atoms, 5×5×5 k-mesh, bands at 10 k-points, spin-polarised): 4.1 min on 16 vCPUs (AMD EPYC).", "Together these used 98 vCPU-hours."]}}